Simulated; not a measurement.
{"property": "XPS core-level shifts at a defect", "host": "Hf₀.₅Zr₀.₅O₂ in hafnia's polar orthorhombic form, with Hf and Zr in alternate (001) planes", "formula": "HfZrO4", "space_group": "Pc", "defect": "Al on a site of Zr next to Ta on a site of Hf", "symbol": "Al_Zr–Ta_Hf(0)", "charge": 0, "series": ["Core-level shifts of Ta in Hf₀.₅Zr₀.₅O₂ in hafnia's polar orthorhombic form, with Hf and Zr in alternate (001) planes", "Core-level shifts of Al in Hf₀.₅Zr₀.₅O₂ in hafnia's polar orthorhombic form, with Hf and Zr in alternate (001) planes", "Core-level shifts of the host's atoms around a guest on a site of Zr next to Ta on a site of Hf in Hf₀.₅Zr₀.₅O₂ in hafnia's polar orthorhombic form, with Hf and Zr in alternate (001) planes"], "method": "Every value is calculated by DFT, and not measured, in the plane-wave PAW program VASP 6.6.1. The cell has 144 sites, on a lattice from r²SCAN in our DFT code, with one mean-value k-point, a cutoff of 410 eV and the PAW files Al_GW, Hf_sv_GW, O, Ta_pv and Zr_sv. The start is the lowest state of this charge in an earlier search of many sites, shapes and spins, in r²SCAN and HSE06. Its relaxation is in the meta-GGA r²SCAN, as a closed shell. That state's bonds, charges and core levels are used to choose at most three atoms, within 5.5 Å of the defect. On that structure, r²SCAN, the screened hybrid HSE06 and the GGA PBEsol give each one's binding energy as the difference of two total energies (ΔSCF), without and with a whole core hole. Its electron leaves the cell, the valence electrons relax, and the atoms and the other core electrons are held. The hole has no spin, and there is no spin–orbit coupling. Such an energy holds a constant of the PAW file, so only its shift is given, from a reference in the same supercell. Our own code aligns each cell with the perfect one by its far atoms' core levels, and takes out the potential of a charged defect's images, as Kumagai and Oba's point charges (Phys. Rev. B 89, 195205) in the crystal's calculated static permittivity. Bader charges are from critic2, with the smooth valence density summed in the whole density's basins, so they can differ from all-electron ones. The warm-ups start from neutral atoms' density, which in a charged cell draws a harmless warning from VASP's mixer (BRMIX).", "definitions": "A positive shift is to a higher binding energy. It's that between two peaks of one sample, with one Fermi level, in the limit of few defects. A defect that moves the Fermi level also moves all the peaks together, which isn't counted. A charged defect's own potential is counted, with no screening by free carriers or by a nearby defect of the other sign. The initial-state part is from the Kohn–Sham core level in the ground state, and the screening part is the rest, which is negative where the electrons screen the hole better than at the reference. The final state is the one that an SCF with a closed shell reached, and there are no satellites, widths or intensities. Few atoms lie beside a dilute defect, so a shift doesn't show that its peak could be seen. A small v is a vacancy.", "lab_check": "This method missed its lab check, whose mark was a mean miss of 25%. On 36 shifts of a host's atom with one or two known bonds changed, r²SCAN's mean miss was 0.63 eV, or 56% of the measured shifts' mean size (59% in HSE06 and 52% in PBEsol). Of the 34 that were measured at 0.3 eV or more, it gave 33 the right sign and 1 almost no shift, but it gave the smaller shift of Si–H in silicon the wrong sign. All are lines of O, C, Si, Ge or As, so no metal's line was checked, and none was measured at a lone defect in a bulk crystal. They are of the same bond at a surface, at an interface or in a film, where its strain, screening and charge differ. Our shift was too large in 13 of the 14 where our defect was charged (mostly O–H), and too small in 15 of the 22 where it was neutral. On 6 shifts between two forms of a guest, mostly in heavily doped or implanted samples, r²SCAN's mean miss was 2.55 eV (89%), with every sign right. Most of that miss is from two shifts in SiO₂ between forms of opposite charge, which it made about 2.5 times too large.", "known_error": "In our tests in r²SCAN, a cell about twice as large moved 35 shifts at 16 charged defects by a mean 0.02 eV (1.5% of their mean size) and at most 0.08, and 12 shifts at 6 neutral ones by a mean 0.04 eV (6%) and at most 0.15, at a deep defect in silicon. A cutoff of 600 eV with harder PAW files for the light elements moved 20 shifts by a mean 0.01 eV (0.7%). Like atoms' core levels in the perfect cells differ by up to 0.04 eV, and mostly by under 0.01, so a shift of under 0.1 eV means little. Searching 61 defects again, with three times the random moves, found a lower state at 7 of their 183 stable charges (4%).", "notes": ["In our test on one pair of gas molecules, the frozen core of this PAW file for Ta made the Ta 4f shift 16% larger than all-electron ΔSCF's in PySCF.", "In our tests on a few gas molecules, the frozen core of this PAW file for Al put two Al 2p shifts a mean 0.15 eV (12%) off all-electron ΔSCF's in PySCF."], "lines": [{"line": "Ta 4f", "atom": "Ta1", "which": "the defect's own Ta", "neighbours_in_r²SCAN": "7 O at 1.93 to 2.25 Å", "Bader_charge_in_r²SCAN_e": 2.94, "against": "the line of Ta_Hf(+1) in the same crystal", "shift_eV": {"r²SCAN": -0.34, "HSE06": -0.36, "PBEsol": -0.32}, "agreement_between_methods": "The three methods agree on the sign. They span 0.04 eV, or 12% of their mean size.", "parts_in_r²SCAN_eV": {"initial_state": -0.35, "screening": 0.01}, "alignment_and_images_included_in_r²SCAN_eV": -0.24, "reference_sites_in_r²SCAN": [{"neighbours": "7 O at 1.93 to 2.21 Å", "Bader_charge_e": 2.94}]}, {"line": "Al 2p", "atom": "Al2", "which": "the defect's own Al", "neighbours_in_r²SCAN": "6 O at 1.90 to 2.10 Å", "Bader_charge_in_r²SCAN_e": 2.52, "against": "the line of Al_Hf(-1) in the same crystal", "shift_eV": {"r²SCAN": 0.05, "HSE06": 0.05, "PBEsol": 0.06}, "agreement_between_methods": "The three methods agree that it's within 0.1 eV of zero. They span 0.01 eV.", "parts_in_r²SCAN_eV": {"initial_state": 0.03, "screening": 0.02}, "alignment_and_images_included_in_r²SCAN_eV": 0.07, "reference_sites_in_r²SCAN": [{"neighbours": "6 O at 1.89 to 2.12 Å", "Bader_charge_e": 2.52}]}, {"line": "O 1s", "atom": "O6", "which": "the O whose bonds the defect changes most, or one of several such, which is on or near a site of its own, 1.9 Å from the nearest part of the defect", "neighbours_in_r²SCAN": "1 Ta at 1.94 Å, 1 Zr at 2.06 Å and 1 Hf at 2.17 Å", "Bader_charge_in_r²SCAN_e": -1.23, "against": "the line of O on the same kind of site in the perfect crystal", "shift_eV": {"r²SCAN": -0.14, "HSE06": -0.17, "PBEsol": -0.14}, "shift_from_the_mean_line_of_all_its_sites_eV": {"r²SCAN": 0.07, "HSE06": 0.06, "PBEsol": 0.08}, "agreement_between_methods": "The three methods agree on the sign. They span 0.03 eV, or 20% of their mean size.", "parts_in_r²SCAN_eV": {"initial_state": -0.09, "screening": -0.05}, "alignment_and_images_included_in_r²SCAN_eV": -0.15, "reference_sites_in_r²SCAN": [{"is_this_atom's": true, "share": 0.25, "neighbours": "2 Hf at 2.12 to 2.24 Å and 2 Zr at 2.15 to 2.26 Å", "Bader_charge_e": -1.34, "shift_from_the_mean_eV": 0.21}, {"share": 0.25, "neighbours": "2 Hf at 2.13 to 2.25 Å and 2 Zr at 2.13 to 2.26 Å", "Bader_charge_e": -1.34, "shift_from_the_mean_eV": 0.23}, {"share": 0.25, "neighbours": "2 Hf at 2.04 to 2.13 Å and 1 Zr at 2.17 Å", "Bader_charge_e": -1.32, "shift_from_the_mean_eV": -0.22}, {"share": 0.25, "neighbours": "2 Zr at 2.04 to 2.16 Å and 1 Hf at 2.13 Å", "Bader_charge_e": -1.32, "shift_from_the_mean_eV": -0.22}]}], "structure_in_r²SCAN": {"shape": "One Ta lies on a 7-fold site of Hf, with 7 O at 1.93 to 2.25 Å. One Al lies on a 7-fold site of Zr, with 6 O at 1.90 to 2.10 Å. Those two atoms are 4.20 Å apart.", "largest_force_eV_per_Å": 0.02, "triplet_above_the_closed_shell_at_this_structure_and_k_point_eV": 4.46, "nearest_and_most_shifted_atoms": {"columns": "atom, x, y and z (Å from the defect's middle), Bader charge (e), and initial-state shift (eV; Al 2p, Hf 4f, O 1s and Ta 4f) from its own site in the perfect crystal, or for one of the defect's own atoms from its reference", "rows": ["Ta1 1.594 0.076 -1.364 +2.94 -0.35", "Al2 -1.594 -0.076 1.365 +2.52 +0.03", "O3 -1.992 -0.980 2.990 -1.41 -0.21", "O4 -0.594 -1.480 0.534 -1.42 -0.30", "O5 0.704 -1.515 -2.010 -1.27 +0.50", "O6 0.436 1.185 -0.269 -1.23 -0.09", "O7 -3.158 -0.950 0.535 -1.39 -0.23", "O8 -0.135 0.958 2.298 -1.42 -0.29", "O9 -2.255 1.251 -0.005 -1.42 -0.41", "O10 2.553 1.374 -2.577 -1.30 +0.34", "O11 2.072 -0.898 0.360 -1.29 +0.29", "O12 3.291 -0.936 -2.043 -1.30 +0.22", "O13 -2.683 1.345 2.470 -1.38 -0.15", "O14 2.916 1.376 -0.101 -1.31 -0.01", "O15 -0.011 1.004 -2.630 -1.32 +0.04", "Hf16 -3.728 0.041 3.741 +2.65 -0.09"]}, "references": {"Al_Hf(-1)": "One Al lies on a 7-fold site of Hf, with 6 O at 1.89 to 2.12 Å.", "Ta_Hf(+1)": "One Ta lies on a 7-fold site of Hf, with 7 O at 1.93 to 2.21 Å."}, "primitive_cell_Å": ["0.0000 5.0511 0.0000", "-0.0077 0.0000 5.0781", "5.2654 0.0000 -0.0080"], "supercell_matrix": [[-2, 1, -1], [1, -2, -1], [-1, -2, 1]], "nearest_image_Å": 12.5}, "run_times": ["r²SCAN relaxation in VASP, with core levels and a triplet's single point, 3 runs (144 atoms): 996 to 1,457 s each on 16 vCPUs (AMD EPYC, Intel Xeon).", "r²SCAN relaxation of the perfect cell in VASP, with core levels (144 atoms): 748 s on 16 vCPUs (AMD EPYC).", "r²SCAN single point in VASP, and its Bader charges in critic2, 4 runs (144 atoms): 219 to 354 s each on 16 vCPUs (AMD EPYC, Intel Xeon).", "r²SCAN single points without a core hole and with each, in VASP, from a semilocal warm-up, 4 runs (144 atoms): 366 to 1,071 s each on 16 vCPUs (AMD EPYC).", "HSE06 single point without a core hole, in VASP, from a semilocal warm-up, 4 runs (144 atoms): 1,276 to 1,888 s each on 16 vCPUs (AMD EPYC, Intel Xeon).", "HSE06 single point with a core hole, in VASP, from a semilocal warm-up, 9 runs (144 atoms): 953 to 1,773 s each on 16 vCPUs (AMD EPYC, Intel Xeon).", "PBEsol single points without a core hole and with each, in VASP, from a semilocal warm-up, 4 runs (144 atoms): 247 to 469 s each on 16 vCPUs (AMD EPYC, Intel Xeon).", "PBEsol single point without a core hole, in VASP, from a semilocal warm-up (144 atoms): 122 s on 16 vCPUs (AMD EPYC)."]}